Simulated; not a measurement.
{"formula": "La2Ag4Zn3Ga", "space_group": "P-4m2", "property": "optical response and colour of a metal", "method": {"name": "r²SCAN", "program": "dft", "known_error": "In our tests on 21 metals, its reflectance near 633 nm missed the measured one by 4 percentage points in the median, but by 19 to 28 in copper, TiN and AuAl₂, and in an earlier test by 38 in VN."}, "notes": ["The spectrum is that of independent particles, without local fields or spin–orbit coupling. The free electrons' damping isn't calculated, but taken as 0.1 eV. The transitions between bands are smeared by 0.1 eV, and their lifetimes, which would smooth peaks and dips, are left out.", "A reflectance is a flat surface's at normal incidence, and the colour is that of its mirror reflection in daylight. They and ε are means over polarisations. The film is free-standing and has that mean ε, and the sunlight is AM1.5G. The sphere is far smaller than the wavelength, and a value for a range is a mean over photon energy.", "r²SCAN puts the filled d bands of Ag too high, so any transitions from them begin too low, in a true metal by some tenths of an eV. r²SCAN misplaces the f levels of La, so the transitions from or to them are unreliable.", "The lowest plasmon is taken as the first energy at which ε₁ rises through zero with an ε₂ under 2, or under 5 if that zero is sharp. The strongest peak of energy loss can lie far higher. Over 8 eV ε₁ often grazes zero, so the plasmon can be many eV wide, and another zero could have counted. Its energy hasn't been tested against measurement."], "structure": {"cell": {"a": 4.43, "c": 10.726}, "sites": [["La", "2g", 0, 0.5, 0.2593], ["Ag", "1a", 0, 0, 0], ["Ag", "1b", 0.5, 0.5, 0], ["Ag", "2g", 0, 0.5, 0.6302], ["Zn", "1c", 0.5, 0.5, 0.5], ["Zn", "2g", 0, 0.5, 0.868], ["Ga", "1d", 0, 0, 0.5]], "relaxed_in": "r²SCAN", "starting_structure": "a calculated one from the Alexandria database"}, "values": {"unscreened_plasma_energy_of_free_electrons_eV": 3.94, "least_unscreened_plasma_energy_over_polarisations_eV": 2.97, "polarisation_of_plasmon_and_onset": "across c", "lowest_plasmon_eV": 11.28, "interband_onset_eV": null, "reflectance_percent": {"450 nm": 59, "550 nm": 67, "633 nm": 68, "650 nm": 70}, "permittivity_at_633_nm": {"ε1": -11, "ε2": 12}, "interband_ε2": {"0.5 eV": 138, "0.75 eV": 63, "1 eV": 41, "1.25 eV": 27, "1.5 eV": 22, "2 eV": 12, "3 eV": 5.4, "5 eV": 6.3}, "plasmonic_quality_−ε1/ε2_at_633_nm": 0.89, "colour_CIELAB": {"L*": 85, "a*": -3, "b*": 7, "C*": 7}, "sunlight_absorbed_by_an_opaque_piece_percent": 29, "daylight_through_a_10_nm_film_percent": 33, "width_of_hyperbolic_range_eV": 0.0, "absorption_of_a_small_sphere_in_water_um2_per_um3": {"400 to 700 nm": 30, "700 to 1350 nm": 3.8}, "mean_interband_ε2_from_800_to_2500_nm": 50}, "ground_state": {"method": "r²SCAN", "program": "dft", "energy_above_hull_meV_per_atom": 77, "magnetic_order": "none"}, "notes_on_the_results": {"notes": ["The free electrons' plasma energy is 3.94 eV (4.3 across c and 3.0 along c). The plasmon is given for light polarised across c, where the crystal conducts best. With the transitions between bands, the lowest plasmon lies at 11.28 eV, where that polarisation's ε₁ rises through zero and ε₂, with the free electrons' part, is 0.90.", "Up to 8 eV, the mean ε₂ of the transitions between bands has a local peak of 6.8 at 4.2 eV. For light polarised across c, the ε₂ of the transitions between bands is already over 1 at 0.3 eV, the lowest energy that is looked at, so no onset is given. A clear window, in which it stays under 1 just above the plasmon, is looked for only where the plasmon lies under 5 eV.", "At 633 nm, depending on the polarisation, it reflects 69% across c and 66% along c, a contrast of 3 points.", "Between 0.5 and 5 eV, a small sphere of it in water absorbs with its most prominent peak at 2.92 eV, where its cross-section for each volume is 59 μm² per μm³ and ε is −3.4 + 5.1i for the polarisation that absorbs most. By 5 eV that cross-section has risen further, to 73. The sphere's plasmon needs ε₁ near −3.5 and a small ε₂.", "From 4.37 eV to 4.98 eV, ε₁ is negative for one polarisation and positive for another, and that is the widest of several such stretches. But to count as hyperbolic it has to be larger in size than ε₂ in both, and no such range is 0.05 eV wide. Within that stretch it comes nearest at 4.76 eV, where ε is −1.3 + 5.4i across c and 1.7 + 6.7i along c."]}, "run_times": {"this_property": ["r²SCAN single point with independent-particle optics (10 atoms, 294 k-points, 147-point k-mesh for the optics, 163 bands, k·p interpolation between the k-points): 2.4 min on 4 vCPUs (Intel Xeon)."]}}